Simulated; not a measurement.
{"material": "amorphous La₀.₅Sm₀.₅O₁.₀₉N₀.₂₇ on Si", "family": "amorphous insulators on silicon, germanium and other cubic channels", "design": {"channel": "Si", "host": "La", "guest": "Sm", "share": 0.5, "nitrogen": 0.2}, "what": "one periodic stack of amorphous La₀.₅Sm₀.₅O₁.₀₉N₀.₂₇ and Si(001), with two interfaces", "formula": "La22Sm22N14O61Si88", "method": "A stack is periodic, with two abrupt interfaces on Si(001), and has no native oxide, interlayer, hydrogen or fixed charge. The insulator has just enough extra anions to take the electrons of the faces' cut bonds. The insulator was melted and quenched between the faces by the learned potential PET-MAD, with every mass set to 25 u, under restraints that keep the channel whole, its back bonds free of anions, the anions apart and the film unpolarised. Then r²SCAN relaxed it for up to about eight steps at one k-point, with the channel's inner planes held, and lined up the two sides by the potentials at their atoms. The insulator's edges are medians over 6 cells of the glass alone, which PET-MAD quenched and r²SCAN relaxed. They are from PBE0 with 1/ε∞ of exact exchange, in one snapshot of PET-MAD's zero-point and 300 K vibrations. The channel's edges are HSE06's at r²SCAN's lattice, with the valence edge raised as spin–orbit coupling raises r²SCAN's. The code is our DFT code, but for the channel's lattice and spin–orbit shift and the glass's ε∞, which are VASP's.", "check_against_measurements": {"summary": "This method failed its check, against internal photoemission from one group on 12 channels and photoemission from seven groups on silicon. Between channels, a change in the insulator's conduction edge over the channel's valence edge was 0.68 eV off (root mean square), where 0.5 was allowed and predicting no change gives 0.70. A change of insulator was 0.69 eV off for electrons, against 0.64, and 0.87 for holes, against 0.92. Without silica, both were about twice as far off as predicting no change. Against internal photoemission, the conduction edges of insulators other than silica lay 0.5 eV too low on silicon, on average, and 0.5 eV too high on germanium. Barriers for holes were 0.7 eV too high on average, and Al₂O₃'s and HfO₂'s on silicon 0.9 to 2.3 eV too high. Nine of the alloy channels weren't compared, SiGe among them. The channel's gap, which the barrier for electrons subtracts, is unchecked, as are the density, the permittivity and the bonds.", "properties": {}}, "known_limit": "Where our DFT code holds a lanthanide's 4f shell in the core, it uses pslibrary's PAW files with an added f projector. That projector was set by agreement with VASP, so a repeat in VASP isn't wholly independent.", "caveats": ["The potential feels no long-range field, and it sets where the ions near the interface end up, and so the interface's dipole. Melting eight pairs again in r²SCAN moved their mean barriers by up to 0.7 eV, and the standard errors leave that out.", "A stack has a gap if r²SCAN gives it over 0.3 eV at its one k-point. The others are averaged in, and the mean is unsound if they are the majority.", "The learned potential treated Sm as Y. DFT has Sm with its 4f shell in the core, so the edges leave out any 4f levels.", "By our own rule, a cell is partly crystallised if its cations' strongest Bragg peak is over half a perfect crystal's. Glassy ones have 0.15 to 0.4 of it, and some lie between.", "The hybrid's gaps of these glasses can miss those of real films by about 2 eV either way. Silica's is 9.9 eV against a measured 8.9 (Afanas'ev and Stesmans, 2000)."], "against_photoemission": "This very pair wasn't compared. In the check's AlLaO₃ on Si, the insulator's conduction edge over the channel's valence edge is within 0.1 eV of one group's measured value, and the barrier for holes is 0.36 eV above what follows from that group's gap of the insulator. In the check's LaLuO₃ on Si, the insulator's conduction edge over the channel's valence edge is 0.12 eV below one group's measured value, and the barrier for holes is 0.21 eV above what follows from that group's gap of the insulator. In the check's LaScO₃ on Si, the insulator's conduction edge over the channel's valence edge is 0.18 eV below one group's measured value, and the barrier for holes is within 0.1 eV of what follows from that group's gap of the insulator. Nitrogen moves the valence edge, and this design may miss by another amount.", "this_stack": {"electron_barrier_ev": 1.462, "hole_barrier_ev": 0.823, "r2scan_gap_at_one_k_point_ev": 1.094}, "mean_of_all_stacks": {"electron_barrier_ev": 1.211, "hole_barrier_ev": 1.074, "percent_with_a_gap": 90.0}, "partly_crystallised": false, "strongest_bragg_peak_of_the_cations": 0.257, "mean_atom_of_the_channel_faces": {"bonds_to_insulator_anions": 2.0, "bonds_to_insulator_cations": 0.0, "bonds_along_the_face": 0.0, "share_with_under_four_bonds": 0.0}, "largest_force_left_ev_angstrom": 0.284, "quench_ps": 13.8, "structure_from_learned_potential": {"lattice_angstrom": [[10.88, 0.0, 0.0], [0.0, 10.88, 0.0], [0.0, 0.0, 32.248]], "sites_fractional": [["Si", 0.0354, 0.0361, 0.4291], ["Si", 0.2408, 0.2454, 0.4188], ["Si", 0.9881, 0.4837, 0.4208], ["Si", 0.2922, 0.7771, 0.4325], ["Si", 0.49, 0.9879, 0.4143], ["Si", 0.772, 0.2879, 0.4247], ["Si", 0.5275, 0.5266, 0.4281], ["Si", 0.7269, 0.7394, 0.4203], ["Si", 0.1242, 0.377, 0.3774], ["Si", 0.3754, 0.1306, 0.3772], ["Si", 0.1365, 0.8809, 0.3853], ["Si", 0.3792, 0.6295, 0.385], ["Si", 0.6268, 0.3847, 0.382], ["Si", 0.8806, 0.1325, 0.3838], ["Si", 0.625, 0.8724, 0.3748], ["Si", 0.8759, 0.6289, 0.3806], ["Si", 0.0001, 0.2499, 0.3369], ["Si", 0.2499, 0.0007, 0.3376], ["Si", 0.0058, 0.7563, 0.3403], ["Si", 0.2544, 0.5058, 0.3392], ["Si", 0.5053, 0.256, 0.338], ["Si", 0.7562, 0.0051, 0.3384], ["Si", 0.4964, 0.746, 0.3366], ["Si", 0.752, 0.5039, 0.3376], ["Si", 0.125, 0.125, 0.2952], ["Si", 0.375, 0.375, 0.2952], ["Si", 0.125, 0.625, 0.2952], ["Si", 0.375, 0.875, 0.2952], ["Si", 0.625, 0.125, 0.2952], ["Si", 0.875, 0.375, 0.2952], ["Si", 0.625, 0.625, 0.2952], ["Si", 0.875, 0.875, 0.2952], ["Si", 0.0, 0.0, 0.253], ["Si", 0.25, 0.25, 0.253], ["Si", 0.0, 0.5, 0.253], ["Si", 0.25, 0.75, 0.253], ["Si", 0.5, 0.0, 0.253], ["Si", 0.75, 0.25, 0.253], ["Si", 0.5, 0.5, 0.253], ["Si", 0.75, 0.75, 0.253], ["Si", 0.125, 0.375, 0.2109], ["Si", 0.375, 0.125, 0.2109], ["Si", 0.125, 0.875, 0.2109], ["Si", 0.375, 0.625, 0.2109], ["Si", 0.625, 0.375, 0.2109], ["Si", 0.875, 0.125, 0.2109], ["Si", 0.625, 0.875, 0.2109], ["Si", 0.875, 0.625, 0.2109], ["Si", 0.0, 0.25, 0.1687], ["Si", 0.25, 0.0, 0.1687], ["Si", 0.0, 0.75, 0.1687], ["Si", 0.25, 0.5, 0.1687], ["Si", 0.5, 0.25, 0.1687], ["Si", 0.75, 0.0, 0.1687], ["Si", 0.5, 0.75, 0.1687], ["Si", 0.75, 0.5, 0.1687], ["Si", 0.125, 0.125, 0.1265], ["Si", 0.375, 0.375, 0.1265], ["Si", 0.125, 0.625, 0.1265], ["Si", 0.375, 0.875, 0.1265], ["Si", 0.625, 0.125, 0.1265], ["Si", 0.875, 0.375, 0.1265], ["Si", 0.625, 0.625, 0.1265], ["Si", 0.875, 0.875, 0.1265], ["Si", 0.9987, 0.0014, 0.0819], ["Si", 0.2501, 0.2519, 0.0834], ["Si", 0.0028, 0.4953, 0.0837], ["Si", 0.2455, 0.7541, 0.0849], ["Si", 0.5035, 0.9995, 0.0855], ["Si", 0.7522, 0.2475, 0.0841], ["Si", 0.5034, 0.4968, 0.0829], ["Si", 0.7531, 0.7475, 0.0833], ["Si", 0.1238, 0.3695, 0.0386], ["Si", 0.3829, 0.1274, 0.0438], ["Si", 0.1266, 0.8781, 0.039], ["Si", 0.3681, 0.6248, 0.0444], ["Si", 0.6365, 0.373, 0.0399], ["Si", 0.8726, 0.1263, 0.0386], ["Si", 0.6322, 0.8819, 0.0423], ["Si", 0.8744, 0.6145, 0.0415], ["Si", 0.9813, 0.2612, 0.9942], ["Si", 0.2847, 0.9871, 0.0009], ["Si", 0.0151, 0.7247, 0.0013], ["Si", 0.2244, 0.5245, 0.9991], ["Si", 0.5241, 0.2282, 0.0002], ["Si", 0.7305, 0.0233, 0.9941], ["Si", 0.4787, 0.7742, 0.0078], ["Si", 0.7845, 0.4693, 0.9925], ["O", 0.2111, 0.1178, 0.8695], ["La", 0.2939, 0.7759, 0.5698], ["O", 0.7149, 0.2396, 0.4686], ["La", 0.7875, 0.5895, 0.7427], ["N", 0.793, 0.7876, 0.6187], ["O", 0.9612, 0.2599, 0.7855], ["O", 0.1207, 0.3709, 0.5262], ["O", 0.2236, 0.2183, 0.5897], ["O", 0.8373, 0.8053, 0.7205], ["O", 0.8766, 0.5693, 0.8045], ["N", 0.2427, 0.7277, 0.4787], ["O", 0.2874, 0.483, 0.9552], ["O", 0.0789, 0.2453, 0.686], ["O", 0.384, 0.8776, 0.9877], ["La", 0.1268, 0.5485, 0.7932], ["O", 0.5458, 0.2951, 0.8236], ["O", 0.5424, 0.0932, 0.8758], ["Sm", 0.2479, 0.5064, 0.4878], ["N", 0.6033, 0.8233, 0.8916], ["La", 0.5899, 0.2982, 0.8921], ["O", 0.4916, 0.5008, 0.8945], ["O", 0.7534, 0.4565, 0.5636], ["O", 0.4617, 0.4291, 0.7042], ["O", 0.5205, 0.9228, 0.743], ["O", 0.0417, 0.9726, 0.6854], ["Sm", 0.386, 0.9099, 0.6873], ["La", 0.6356, 0.2871, 0.6963], ["O", 0.8155, 0.4604, 0.6768], ["N", 0.3859, 0.7735, 0.6352], ["Sm", 0.792, 0.5716, 0.6202], ["O", 0.5647, 0.0548, 0.4523], ["O", 0.3138, 0.0872, 0.6602], ["La", 0.7363, 0.9781, 0.8694], ["Sm", 0.5075, 0.5099, 0.9601], ["O", 0.4758, 0.2019, 0.7407], ["O", 0.3805, 0.9339, 0.8223], ["Sm", 0.7794, 0.0325, 0.4699], ["O", 0.5932, 0.1976, 0.6307], ["O", 0.8001, 0.0793, 0.7172], ["La", 0.0201, 0.7599, 0.4679], ["O", 0.7847, 0.334, 0.8678], ["O", 0.9624, 0.6943, 0.5314], ["O", 0.1462, 0.0783, 0.7772], ["O", 0.6964, 0.0848, 0.8031], ["Sm", 0.9385, 0.7443, 0.8365], ["O", 0.9989, 0.4836, 0.6062], ["Sm", 0.1871, 0.417, 0.5898], ["La", 0.9203, 0.4731, 0.8994], ["La", 0.2667, 0.6192, 0.8865], ["O", 0.6217, 0.1246, 0.9809], ["N", 0.1002, 0.7779, 0.7921], ["La", 0.1665, 0.1349, 0.5213], ["O", 0.6319, 0.6332, 0.4389], ["O", 0.2316, 0.46, 0.6572], ["O", 0.0254, 0.5704, 0.7246], ["O", 0.5794, 0.6448, 0.7778], ["O", 0.1233, 0.629, 0.9843], ["O", 0.223, 0.8398, 0.893], ["La", 0.5395, 0.5191, 0.5532], ["O", 0.781, 0.8236, 0.4576], ["Sm", 0.7171, 0.9253, 0.7581], ["N", 0.9017, 0.0715, 0.6101], ["Sm", 0.021, 0.4383, 0.6745], ["Sm", 0.138, 0.2435, 0.8189], ["N", 0.712, 0.5286, 0.9509], ["Sm", 0.1741, 0.9402, 0.8281], ["Sm", 0.1092, 0.082, 0.6298], ["O", 0.9496, 0.7782, 0.9599], ["N", 0.9877, 0.9969, 0.4772], ["O", 0.4646, 0.2934, 0.9588], ["O", 0.3986, 0.888, 0.4386], ["N", 0.505, 0.7317, 0.5479], ["Sm", 0.9973, 0.1279, 0.7335], ["La", 0.4638, 0.4444, 0.7804], ["N", 0.3082, 0.7399, 0.7196], ["Sm", 0.5784, 0.7905, 0.6084], ["La", 0.0846, 0.7816, 0.722], ["La", 0.2264, 0.2566, 0.9254], ["O", 0.3028, 0.3072, 0.46], ["N", 0.0564, 0.543, 0.4622], ["La", 0.5216, 0.9228, 0.5157], ["O", 0.7577, 0.8294, 0.8168], ["N", 0.3331, 0.6007, 0.8186], ["La", 0.9361, 0.4851, 0.5257], ["O", 0.8186, 0.6675, 0.8877], ["O", 0.3724, 0.1033, 0.5178], ["Sm", 0.7691, 0.2816, 0.8031], ["O", 0.248, 0.3554, 0.7742], ["O", 0.1442, 0.142, 0.4384], ["N", 0.725, 0.0169, 0.5333], ["O", 0.9752, 0.9352, 0.8666], ["Sm", 0.7354, 0.7436, 0.9437], ["O", 0.4818, 0.4686, 0.4727], ["O", 0.125, 0.3639, 0.876], ["Sm", 0.4938, 0.1011, 0.7999], ["La", 0.8994, 0.8953, 0.5631], ["Sm", 0.3815, 0.5959, 0.6722], ["La", 0.6319, 0.6537, 0.8501], ["Sm", 0.4058, 0.7638, 0.7797], ["O", 0.8786, 0.3875, 0.4391], ["La", 0.7387, 0.1938, 0.5783], ["O", 0.4788, 0.9647, 0.5839], ["O", 0.5343, 0.7087, 0.9668], ["O", 0.0455, 0.1806, 0.9567], ["Sm", 0.4942, 0.2416, 0.4856], ["Sm", 0.4219, 0.1468, 0.5947], ["O", 0.7801, 0.964, 0.951], ["La", 0.2996, 0.2719, 0.7055], ["O", 0.259, 0.0436, 0.9549], ["O", 0.1436, 0.962, 0.5725], ["N", 0.8972, 0.3762, 0.9737], ["O", 0.302, 0.5449, 0.5546], ["La", 0.0591, 0.9526, 0.9295], ["O", 0.5244, 0.2849, 0.5489], ["O", 0.0695, 0.606, 0.8654], ["La", 0.4182, 0.9376, 0.9005], ["O", 0.5857, 0.5835, 0.6228], ["O", 0.6893, 0.3936, 0.7557], ["Sm", 0.8472, 0.9436, 0.6649]]}, "structure_after_r2scan": {"lattice_angstrom": [[10.88, 0.0, 0.0], [0.0, 10.88, 0.0], [0.0, 0.0, 32.248]], "sites_fractional": [["Si", 0.0277, 0.0333, 0.4263], ["Si", 0.2345, 0.2414, 0.4167], ["Si", 0.9798, 0.4861, 0.4189], ["Si", 0.2844, 0.7754, 0.4305], ["Si", 0.4835, 0.9852, 0.4126], ["Si", 0.768, 0.2864, 0.4229], ["Si", 0.5231, 0.5243, 0.4263], ["Si", 0.7244, 0.7347, 0.4202], ["Si", 0.1204, 0.3787, 0.377], ["Si", 0.3722, 0.1297, 0.3757], ["Si", 0.1313, 0.8784, 0.3846], ["Si", 0.3753, 0.6285, 0.3843], ["Si", 0.6234, 0.3837, 0.3807], ["Si", 0.8773, 0.1322, 0.3825], ["Si", 0.6236, 0.8712, 0.3749], ["Si", 0.8706, 0.6284, 0.3786], ["Si", 0.9989, 0.2493, 0.3364], ["Si", 0.2469, 0.998, 0.3369], ["Si", 0.0035, 0.7544, 0.3392], ["Si", 0.253, 0.5043, 0.3385], ["Si", 0.5038, 0.2544, 0.3372], ["Si", 0.7543, 0.0036, 0.338], ["Si", 0.4955, 0.7445, 0.3364], ["Si", 0.7492, 0.502, 0.3365], ["Si", 0.125, 0.125, 0.2952], ["Si", 0.375, 0.375, 0.2952], ["Si", 0.125, 0.625, 0.2952], ["Si", 0.375, 0.875, 0.2952], ["Si", 0.625, 0.125, 0.2952], ["Si", 0.875, 0.375, 0.2952], ["Si", 0.625, 0.625, 0.2952], ["Si", 0.875, 0.875, 0.2952], ["Si", 0.0, 0.0, 0.253], ["Si", 0.25, 0.25, 0.253], ["Si", 0.0, 0.5, 0.253], ["Si", 0.25, 0.75, 0.253], ["Si", 0.5, 0.0, 0.253], ["Si", 0.75, 0.25, 0.253], ["Si", 0.5, 0.5, 0.253], ["Si", 0.75, 0.75, 0.253], ["Si", 0.125, 0.375, 0.2109], ["Si", 0.375, 0.125, 0.2109], ["Si", 0.125, 0.875, 0.2109], ["Si", 0.375, 0.625, 0.2109], ["Si", 0.625, 0.375, 0.2109], ["Si", 0.875, 0.125, 0.2109], ["Si", 0.625, 0.875, 0.2109], ["Si", 0.875, 0.625, 0.2109], ["Si", 0.0, 0.25, 0.1687], ["Si", 0.25, 0.0, 0.1687], ["Si", 0.0, 0.75, 0.1687], ["Si", 0.25, 0.5, 0.1687], ["Si", 0.5, 0.25, 0.1687], ["Si", 0.75, 0.0, 0.1687], ["Si", 0.5, 0.75, 0.1687], ["Si", 0.75, 0.5, 0.1687], ["Si", 0.125, 0.125, 0.1265], ["Si", 0.375, 0.375, 0.1265], ["Si", 0.125, 0.625, 0.1265], ["Si", 0.375, 0.875, 0.1265], ["Si", 0.625, 0.125, 0.1265], ["Si", 0.875, 0.375, 0.1265], ["Si", 0.625, 0.625, 0.1265], ["Si", 0.875, 0.875, 0.1265], ["Si", 0.9982, 0.001, 0.0829], ["Si", 0.2498, 0.2516, 0.0842], ["Si", 0.0006, 0.4953, 0.0842], ["Si", 0.2459, 0.7529, 0.0855], ["Si", 0.5037, 0.9983, 0.0858], ["Si", 0.7527, 0.2463, 0.0847], ["Si", 0.5036, 0.4957, 0.0837], ["Si", 0.7534, 0.7462, 0.0835], ["Si", 0.1188, 0.365, 0.0405], ["Si", 0.3779, 0.1232, 0.0449], ["Si", 0.1234, 0.8754, 0.0409], ["Si", 0.3664, 0.6206, 0.0455], ["Si", 0.6346, 0.3705, 0.0412], ["Si", 0.8736, 0.1251, 0.0398], ["Si", 0.6322, 0.8794, 0.0427], ["Si", 0.8683, 0.6095, 0.0412], ["Si", 0.9813, 0.2578, 0.9945], ["Si", 0.2779, 0.9822, 0.0022], ["Si", 0.0137, 0.7212, 0.004], ["Si", 0.218, 0.5176, 0.0018], ["Si", 0.5216, 0.2222, 0.003], ["Si", 0.7326, 0.0222, 0.9957], ["Si", 0.4762, 0.772, 0.0095], ["Si", 0.7805, 0.4608, 0.9919], ["O", 0.2523, 0.1326, 0.8638], ["La", 0.2618, 0.7722, 0.5664], ["O", 0.7097, 0.2405, 0.4668], ["La", 0.7609, 0.5751, 0.7417], ["N", 0.7721, 0.7818, 0.6179], ["O", 0.9504, 0.2281, 0.7908], ["O", 0.0963, 0.3596, 0.5226], ["O", 0.2025, 0.2062, 0.5862], ["O", 0.8177, 0.7982, 0.7206], ["O", 0.8158, 0.5653, 0.8091], ["N", 0.2407, 0.7295, 0.4778], ["O", 0.2753, 0.4693, 0.9582], ["O", 0.0585, 0.2149, 0.6907], ["O", 0.3804, 0.8753, 0.9906], ["La", 0.1471, 0.5628, 0.7818], ["O", 0.5342, 0.3023, 0.8298], ["O", 0.5317, 0.088, 0.8846], ["Sm", 0.2354, 0.5011, 0.4844], ["N", 0.6008, 0.8157, 0.8933], ["La", 0.5887, 0.2968, 0.8973], ["O", 0.4757, 0.4932, 0.8974], ["O", 0.7348, 0.4522, 0.5597], ["O", 0.4461, 0.3992, 0.703], ["O", 0.504, 0.8782, 0.7247], ["O", 0.0201, 0.9511, 0.6822], ["Sm", 0.3365, 0.8852, 0.6852], ["La", 0.6224, 0.2641, 0.6965], ["O", 0.781, 0.4324, 0.6754], ["N", 0.3365, 0.7516, 0.6317], ["Sm", 0.7711, 0.5599, 0.6193], ["O", 0.5543, 0.0494, 0.4514], ["O", 0.2957, 0.0789, 0.6589], ["La", 0.7235, 0.9753, 0.8702], ["Sm", 0.4956, 0.5068, 0.9641], ["O", 0.4588, 0.1856, 0.7477], ["O", 0.3801, 0.9141, 0.8242], ["Sm", 0.7681, 0.0281, 0.4687], ["O", 0.5907, 0.1616, 0.6311], ["O", 0.7749, 0.0825, 0.7212], ["La", 0.0174, 0.7637, 0.4713], ["O", 0.7827, 0.3152, 0.8708], ["O", 0.9619, 0.6847, 0.5337], ["O", 0.1755, 0.0904, 0.7757], ["O", 0.6603, 0.0746, 0.8071], ["Sm", 0.9244, 0.7383, 0.8322], ["O", 0.972, 0.462, 0.6061], ["Sm", 0.1655, 0.4082, 0.5882], ["La", 0.9143, 0.4615, 0.8974], ["La", 0.2517, 0.5962, 0.8844], ["O", 0.6237, 0.1239, 0.9839], ["N", 0.0715, 0.7997, 0.7833], ["La", 0.1509, 0.1268, 0.5182], ["O", 0.6272, 0.6301, 0.4378], ["O", 0.2032, 0.4311, 0.6583], ["O", 0.9842, 0.5507, 0.724], ["O", 0.5683, 0.632, 0.7752], ["O", 0.1211, 0.6255, 0.9874], ["O", 0.2079, 0.8302, 0.8933], ["La", 0.5205, 0.5125, 0.5512], ["O", 0.7805, 0.8114, 0.4588], ["Sm", 0.6822, 0.9201, 0.7572], ["N", 0.8796, 0.0641, 0.6081], ["Sm", 0.9922, 0.4053, 0.6756], ["Sm", 0.1333, 0.2543, 0.8212], ["N", 0.7044, 0.5156, 0.9505], ["Sm", 0.1686, 0.9342, 0.8272], ["Sm", 0.0871, 0.0715, 0.6273], ["O", 0.9513, 0.7758, 0.9623], ["N", 0.9825, 0.9971, 0.4749], ["O", 0.4574, 0.2843, 0.9623], ["O", 0.3924, 0.8841, 0.4356], ["N", 0.5079, 0.7218, 0.5468], ["Sm", 0.9907, 0.0913, 0.7394], ["La", 0.459, 0.4321, 0.7784], ["N", 0.2744, 0.6953, 0.7224], ["Sm", 0.5487, 0.7818, 0.6102], ["La", 0.0424, 0.759, 0.714], ["La", 0.2366, 0.2479, 0.9276], ["O", 0.2929, 0.3008, 0.4585], ["N", 0.0404, 0.5493, 0.4608], ["La", 0.5019, 0.9079, 0.5137], ["O", 0.7364, 0.8257, 0.8172], ["N", 0.3277, 0.5961, 0.8188], ["La", 0.9169, 0.4793, 0.5221], ["O", 0.8236, 0.6601, 0.8901], ["O", 0.3569, 0.0946, 0.5159], ["Sm", 0.7514, 0.2627, 0.8038], ["O", 0.2374, 0.3628, 0.7737], ["O", 0.1383, 0.1368, 0.4345], ["N", 0.7022, 0.0124, 0.5326], ["O", 0.9682, 0.9385, 0.8661], ["Sm", 0.7338, 0.7374, 0.9455], ["O", 0.4751, 0.465, 0.4701], ["O", 0.1228, 0.3622, 0.8848], ["Sm", 0.4489, 0.1129, 0.8137], ["La", 0.8733, 0.884, 0.5626], ["Sm", 0.357, 0.5667, 0.6701], ["La", 0.6302, 0.6448, 0.8489], ["Sm", 0.4002, 0.7534, 0.7767], ["O", 0.8738, 0.387, 0.4369], ["La", 0.724, 0.1923, 0.5774], ["O", 0.434, 0.942, 0.5808], ["O", 0.5279, 0.7108, 0.9675], ["O", 0.0474, 0.1751, 0.9584], ["Sm", 0.4858, 0.2345, 0.4845], ["Sm", 0.405, 0.1335, 0.5941], ["O", 0.7857, 0.9669, 0.9526], ["La", 0.284, 0.2417, 0.7107], ["O", 0.25, 0.0315, 0.9555], ["O", 0.1161, 0.9487, 0.5681], ["N", 0.8969, 0.3722, 0.9743], ["O", 0.2855, 0.5377, 0.5519], ["La", 0.0462, 0.9458, 0.9303], ["O", 0.5127, 0.2764, 0.5503], ["O", 0.0653, 0.5867, 0.8515], ["La", 0.4121, 0.9183, 0.9036], ["O", 0.5576, 0.5698, 0.6224], ["O", 0.6702, 0.3798, 0.7555], ["Sm", 0.8109, 0.9457, 0.6637]]}, "definitions": "The barrier for holes is the channel's valence edge less the insulator's, and that for electrons is the insulator's conduction edge less the channel's. By our own rule, the glass's valence edge passes over one filled level for every 20 anions, which in oxides usually puts it 0.2 to 0.7 eV under the highest, and with nitrogen can put it further. Its conduction edge passes over up to as many empty levels that are spread over fewer than ten atoms.", "run_times": ["r²SCAN and HSE06 on the channel's crystal in our DFT code (8 atoms): 26 s on 16 vCPUs (Intel Xeon).", "melt, quench and vibrations of the glass with PET-MAD, 6 runs (90 atoms): 851 to 1,238 s each on 4 vCPUs (AMD EPYC, Intel Xeon).", "r²SCAN relaxation of the glass in our DFT code, 6 runs (90 atoms): 146 to 1,116 s each on 16 vCPUs (AMD EPYC, Intel Xeon).", "levels of the glass in our DFT code, once with HSE06 and twice with dielectric-dependent PBE0, 6 runs (90 atoms): 323 to 559 s each on 16 vCPUs (AMD EPYC).", "melt and quench of the insulator on the channel with PET-MAD, 10 runs (207 atoms): 811 to 1,069 s each on 16 vCPUs (AMD EPYC, Intel Xeon).", "r²SCAN relaxation of the stack in our DFT code, 10 runs (207 atoms): 183 to 457 s each on 16 vCPUs (AMD EPYC, Intel Xeon)."]}